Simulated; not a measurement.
{"formula": "CaNb4Se8", "space_group": "C2/m", "property": "band gap", "method": {"name": "HSE06, without phonons or spin–orbit coupling", "program": "dft", "known_error": "In our one test on a magnet of a 4d or 5d metal HSE06's gap was about 2 eV wider than the measured one, and in 44 magnetic insulators of 3d metals it missed by 0.7 eV on average."}, "notes": ["Whether the gap is direct is judged in the zone of the magnetic cell, which is twice as large as the crystal's primitive cell and folds its bands.", "An atomic sphere holds only a third to three quarters of a 4d or 5d ion's spin.", "The remaining notes are on the crystal's structure and ground state.", "r²SCAN can give a metal moments that are too large, or that the real one lacks, and can choose the wrong order."], "caution": "Some of these results are doubtful; see the notes after them.", "structure": {"cell": {"a": 12.393, "b": 7.221, "c": 9.117, "beta": 128.9}, "sites": [["Ca", "2a", 0, 0, 0], ["Nb", "4h", 0, 0.2981, 0.5], ["Nb", "4i", 0.2774, 0, 0.5049], ["Se", "4i", 0.0012, 0, 0.6861], ["Se", "4i", 0.4605, 0, 0.2349], ["Se", "8j", 0.2296, 0.2556, 0.2745]], "relaxed_in": "r²SCAN", "starting_structure": "a calculated one from the Alexandria database"}, "values": {"band_gap_eV": 0.16, "gap_type": "direct", "least_direct_gap_eV": 0.16, "sizes_of_the_largest_moments_within_atomic_spheres_μB": {"Nb": 0.46}}, "ground_state": {"method": "r²SCAN", "program": "dft", "energy_above_hull_meV_per_atom": 66, "band_gap_eV": 0.0, "magnetic_order": "antiferromagnetic"}, "notes_on_the_results": {"notes": ["HSE06 can hold up moments and open a false gap in a compound of a 4d or 5d metal that is really a metal, as many ruthenates and molybdates are.", "The remaining notes are on the crystal's structure and ground state.", "The ground state's bands, in r²SCAN, touch or overlap only slightly, and that functional can close a real gap."]}, "run_times": {"this_property": ["HSE06 single point with band energies, 4 runs (26 atoms, 24 k-points, spin-polarised): from 3.7 min (bands at 5 k-points) to 4.6 min (bands at 4 k-points) on 32 vCPUs (Intel Xeon), summing to 16 min.", "PBEsol+U single point, 5 runs (26 atoms, 4 k-points, spin-polarised): 16 to 84 s each on 4 vCPUs (Intel Xeon), summing to 3.3 min.", "PBEsol+U search for the lowest filling of the orbitals (26 atoms, 4 k-points, spin-polarised, light settings): 8.8 min on 4 vCPUs (Intel Xeon).", "Together these used 9.6 vCPU-hours."]}}